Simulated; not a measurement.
{"formula": "NaSnBrCl2", "space_group": "P2_1/m", "property": "Mössbauer parameters", "of": {"nucleus": "119Sn"}, "method": {"name": "r²SCAN+rVV10", "program": "dft", "known_error": "In our tests its isomer shifts missed 27 measured ones by 0.12 mm/s on average, and its splittings were typically a quarter off, and too large for tin(II)."}, "notes": ["The parameters are for atoms at rest. Velocities are for the γ ray of 23.87 keV. The splitting has the sign of eQVzz, for the excited level's tabulated quadrupole moment Q of −132 mb (Stone, IAEA, INDC(NDS)-0833, 2021).", "The isomer shift is against CaSnO₃ or SnO₂, from the density at the nucleus by a straight line that is fitted to the measured shifts of 27 sites. How well it ranks similar crystals hasn't been tested.", "Spin–orbit coupling is left out, which can move the gradients at and beside Sn. In our tests it moved some heavy elements' by next to nothing, and Bi's in Bi₂Se₃ by over half.", "The remaining notes are on the crystal's structure and ground state.", "The gap of a halide in r²SCAN+rVV10 is typically 25 to 35% too narrow, by our tests."], "caution": "The crystal's structure or ground state is in some doubt; see the notes after the results.", "structure": {"cell": {"a": 6.274, "b": 5.249, "c": 8.734, "beta": 74.94}, "sites": [["Na", "2e", 0.1703, 0.25, 0.0915], ["Sn", "2e", 0.2521, 0.25, 0.5832], ["Br", "2e", 0.5268, 0.25, 0.2303], ["Cl", "2e", -0.0483, 0.25, 0.8552], ["Cl", "2e", 0.9063, 0.25, 0.4452]], "relaxed_in": "r²SCAN+rVV10", "starting_structure": "a calculated one from the Alexandria database"}, "values": {"sites": {"Sn": {"isomer_shift_mm_per_s": 4.0, "quadrupole_splitting_mm_per_s": 0.93, "Vzz_1e21_V_per_m2": -10.6, "asymmetry": 0.59, "Vzz_axis": "at 16° to its shortest bond (to Cl)"}}}, "ground_state": {"method": "r²SCAN+rVV10", "program": "dft", "energy_above_hull_meV_per_atom": 91, "magnetic_order": "none"}, "notes_on_the_results": {"notes": ["By Löwdin's projections, Sn's valence shell holds 1.91 s and 1.40 p electrons, of which the p orbital along the axis of Vzz holds 0.52 electrons, and the two across it 0.44 each on average. These counts move charge from anions to cations, so they compare only between sites with like neighbours, and to about 0.03 electron. In our tests an imbalance of under 0.2 electron followed the gradient poorly. In a few test crystals an s electron was worth about +3.6 mm/s of shift, and a p electron −0.4.", "The remaining notes are on the crystal's structure and ground state.", "The crystal's relaxation moved far from the starting structure."]}, "run_times": {"this_property": ["r²SCAN+rVV10 single point with electric field gradients (10 atoms, 144 k-points): 10 s on 16 vCPUs (Intel Xeon).", "r²SCAN+rVV10 single point (10 atoms, 144 k-points): 12 s on 16 vCPUs (Intel Xeon).", "Together these used 5.9 vCPU-minutes."]}}